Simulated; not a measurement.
{"formula": "YTeF", "space_group": "P4/nmm", "property": "lattice thermal conductivity", "of": {"temperature_K": 600}, "method": {"name": "the phonons' Boltzmann equation with three-phonon, four-phonon and isotope scattering, and wave-like tunnelling between branches, on forces from r²SCAN+rVV10", "program": "The DFT code, phono3py 4.13 and FourPhonon 1.3, with our own scripts for the force constants", "known_error": "In our tests near 300 K, some in PBEsol, crystals that were too anharmonic for this method or had imaginary modes came out at 0.3 to 4 times the measured value."}, "notes": ["The crystal is taken as perfectly ordered, and any mixing of its elements on one kind of site, as in a solid solution, would usually lower the conductivity, and greatly if their masses differ widely.", "Wavevectors q are in the reciprocal axes of the conventional cell.", "The values leave out spin–orbit coupling.", "The remaining notes are on the crystal's structure and ground state.", "With spin–orbit coupling a gap in r²SCAN+rVV10 is usually too narrow, so it needn't be nearer the real one than the gap without."], "caution": "Some of these results are doubtful; see the notes after them.", "structure": {"origin_choice": 2, "cell": {"a": 4.029, "c": 7.565}, "sites": [["Y", "2c", 0.25, 0.25, 0.1923], ["Te", "2c", 0.25, 0.25, 0.6467], ["F", "2a", 0.75, 0.25, 0]], "relaxed_in": "r²SCAN+rVV10", "starting_structure": "a calculated one from the Alexandria database"}, "values": {"conductivity_W_per_m_K": null}, "ground_state": {"method": "r²SCAN+rVV10", "program": "dft", "energy_above_hull_meV_per_atom": 94, "magnetic_order": "none"}, "notes_on_the_results": {"notes": ["The conductivity isn't settled, since at 600 K the calculated widths of its phonons are on average 14.5% of their frequencies, and we trust this perturbation theory only up to 8%. The fitted force constants give no imaginary phonon.", "The solution itself came to 1.07 W/(m K), as a mean over directions. That and the figures below may be far off, and count as no values. In our tests, crystals that were too anharmonic mostly came out at 0.4 to 0.9 times their measured conductivities, but CuI at 4 times. The force constants were fitted to the forces in 108 randomly displaced supercells, with Born charges found by perturbation theory with r²SCAN.", "By direction, the solution came to 1.31 W/(m K) in the plane of a and b, and 0.57 along c.", "The heat capacity is 1.99 MJ/(m³ K). In displacements as large as classical thermal motion's, the cubic forces are 21% of the harmonic ones. The strongest bonds set that figure, which says little of a loosely held atom. Over all the modes, most of which carry little heat, the phonons' widths are on average 14.5% of their frequencies. Four-phonon collisions make 18% of the scattering of those that carry the heat.", "Half of the heat is carried by phonons below 66 cm⁻¹, and nine tenths below 154, in a spectrum that reaches 392. Half is carried by free paths of over 2.9 nm, in modes that hold 2.3% of the heat capacity. Half is carried by phonons that are faster than 2.5 km/s, and half by those that live longer than 1.2 ps. These medians follow whichever modes still carry the heat, so more scattering can raise them. Those figures are of the mean over directions. In the worst one, half of the heat is carried by modes that hold 1.7% of the heat capacity, and the carriers' velocities have a median component that way of 1.5 km/s, and their lifetimes a median of 0.90 ps. In the best, those are 1.2%, 2.1 km/s and 1.3 ps.", "By frequency, in steps of 25 cm⁻¹ from zero, the shares of the heat are 12, 24, 20, 13, 12, 8, 3, 1 and 2%, with 4% above 225. By branch, counted from the lowest at each wavevector, the first 6 carry 16, 22, 23, 6, 6 and 8%, and the other 12 together 19%.", "These are the 8 modes with the largest shares of the heat on this mesh of 2,025 wavevectors, each with its number of equivalent wavevectors, its frequency, speed and lifetime, and their joint share: branch 3 at q = (1/15, 0, 0), ×4, 25 cm⁻¹, 4.5 km/s, 13 ps, 4.4%; branch 2 at q = (1/15, 0, 0), ×4, 18 cm⁻¹, 3.3 km/s, 21 ps, 3.6%; branch 3 at q = (1/15, 1/15, 0), ×4, 40 cm⁻¹, 5.0 km/s, 6.7 ps, 2.3%; branch 3 at q = (1/15, 0, 1/9), ×8, 34 cm⁻¹, 4.5 km/s, 3.7 ps, 2.0%; branch 2 at q = (1/15, 0, 1/9), ×8, 22 cm⁻¹, 3.1 km/s, 7.4 ps, 1.8%; branch 3 at q = (2/15, 1/15, 0), ×8, 60 cm⁻¹, 4.7 km/s, 3.4 ps, 1.5%; branch 3 at q = (1/15, 1/15, 1/9), ×8, 45 cm⁻¹, 4.8 km/s, 2.7 ps, 1.4%; branch 3 at q = (2/15, 1/15, 1/9), ×16, 64 cm⁻¹, 4.5 km/s, 1.5 ps, 1.2%. The modes nearest Γ also stand for the longer waves that the mesh misses, so their shares, and those of the lowest frequencies, depend on the mesh. The four-phonon rates are sampled at random, so the lifetime and share of a mode that is scattered mostly that way can be far off.", "It would be 17% higher without four-phonon scattering, the same with one isotope of each element, and the same by relaxation times, which treat every collision as resisting the flow. Tunnelling between modes gives 25% of it, or 0.27 W/(m K), which is left out of the shares of the heat above. Our own correction for the longest sound waves, which phono3py's mesh samples poorly, gives 7% of the conductivity. In grains of 100 nm, whose walls scatter every phonon, it is 0.99 W/(m K), or 93% as much. That includes 0.27 W/(m K) of tunnelling, which was calculated again with the walls' scattering added to the modes' widths. Of the heat in those grains, tunnelling aside, half is carried below 71 cm⁻¹ and nine tenths below 157, and the lowest three branches carry 57%. With tunnelling, the conductivity within such a grain is 1.21 W/(m K) along a, 1.21 along b and 0.55 along c. Tunnelling isn't calculated again for the mean values without four-phonon scattering and with one isotope of each element, but is held at 0.27 W/(m K).", "By the fitted force constants, the lowest optical mode at Γ is 83 cm⁻¹, moving the atoms mostly perpendicular to c, with 53% of its kinetic energy on Te and 47% on Y; and the lowest mode of the waves that double the cell, at Z, is 50 cm⁻¹, moving the atoms mostly perpendicular to c, with 69% of its kinetic energy on Te and 30% on Y. A mode can be low because its atoms are heavy, so these shares needn't show which atom is held most loosely.", "At 600 K its phonons are strongly damped. Heat then also shifts their frequencies, which is left out, and can change the value by a third or more.", "A separate calculation of its harmonic spectrum, by frozen waves, found no imaginary mode at its own wavevectors.", "The remaining notes are on the crystal's structure and ground state.", "Another structure of this formula, one built by analogy in space group P2_1/m, lies 43 meV per atom below the crystal.", "At its size, the gap in r²SCAN+rVV10 is typically 20 to 40% too narrow, by our tests, and can be under half the real one."]}, "run_times": {"this_property": ["Drawing of randomly displaced supercells: 1 s on 4 vCPUs (AMD EPYC).", "r²SCAN+rVV10 single point, 90 runs: from 9 s (18 atoms, 18 k-points) to 28 s (30 atoms, 2×2×2 k-mesh) on 4 vCPUs (Intel Xeon), summing to 27 min.", "r²SCAN+rVV10 single point, 22 runs: from 6 s (30 atoms, 12 k-points) to 24 s (30 atoms, 3×3×3 k-mesh) on 16 vCPUs, summing to 5.0 min.", "r²SCAN DFPT permittivity and Born charges with their ground state (6 atoms, 192 k-points, 600-point k-mesh for the density and further k-points of its own for the field's response): 1.8 min on 4 vCPUs (Intel Xeon).", "phono3py and FourPhonon, phonon Boltzmann transport with three-phonon scattering and randomly sampled four-phonon processes, after a fit of force constants to given forces (6 atoms, 2,025 three-phonon q-points): 3.0 min on 16 vCPUs (AMD EPYC).", "Together these used 4.1 vCPU-hours."]}}